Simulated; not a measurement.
{"formula": "ScZr6Rh2", "space_group": "C2/m", "property": "electric field gradients and quadrupole couplings", "method": {"name": "r²SCAN", "program": "dft", "known_error": "In our tests on 74 crystals, 83 quadrupole couplings of various elements lay typically 10% from the measured ones, and within 25% four times in five, though small ones can be far off."}, "notes": ["The gradients are for atoms at rest. Vzz is the tensor's principal value of largest size. A coupling is the size of eQVzz/h, for the isotope's tabulated quadrupole moment Q (Stone, IAEA, INDC(NDS)-0833, 2021). A site's number counts its element's sites in the structure's order."], "caution": "Some of these results are doubtful; see the notes after them.", "structure": {"cell": {"a": 10.994, "b": 3.399, "c": 10.453, "beta": 108.29}, "sites": [["Sc", "2a", 0, 0, 0], ["Zr", "4i", 0.0189, 0, 0.3239], ["Zr", "4i", 0.311, 0, 0.1227], ["Zr", "4i", 0.3267, 0, 0.4275], ["Rh", "4i", 0.3382, 0, 0.7831]], "relaxed_in": "r²SCAN", "starting_structure": "a calculated one from the Alexandria database"}, "values": {"sites": {"Sc": {"Vzz_1e21_V_per_m2": 1.65, "asymmetry": 0.58, "Vzz_axis": "along b", "isotope": "45Sc", "quadrupole_coupling_size_MHz": 8.76, "highest_NQR_line_MHz": 1.81}, "Zr1": {"Vzz_1e21_V_per_m2": 5.0, "asymmetry": 0.19, "isotope": "91Zr", "quadrupole_coupling_size_MHz": 21.3, "highest_NQR_line_MHz": 6.34}, "Zr2": {"Vzz_1e21_V_per_m2": 7.38, "asymmetry": 0.66, "isotope": "91Zr", "quadrupole_coupling_size_MHz": 31.4, "highest_NQR_line_MHz": 8.79}, "Zr3": {"Vzz_1e21_V_per_m2": 4.11, "asymmetry": 0.31, "isotope": "91Zr", "quadrupole_coupling_size_MHz": 17.5, "highest_NQR_line_MHz": 5.15}, "Rh": {"Vzz_1e21_V_per_m2": -4.85, "asymmetry": 0.13}}}, "ground_state": {"method": "r²SCAN", "program": "dft", "energy_above_hull_meV_per_atom": 52, "magnetic_order": "none"}, "notes_on_the_results": {"notes": ["At Zr1, Zr2, Zr3 and Rh, a coarser mesh of k-points may change the gradient by up to a quarter, or by 0.04 × 10²¹ V/m² where it is small."]}, "run_times": {"this_property": ["r²SCAN single point with electric field gradients, 2 runs (9 atoms): 23 s (1,080 k-points) and 35 s (2,304 k-points) on 16 vCPUs (AMD EPYC)."]}}